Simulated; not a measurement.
{"formula": "Ca3PtGa3Sn2", "space_group": "P-62m", "property": "Mössbauer parameters", "of": {"nucleus": "119Sn"}, "method": {"name": "r²SCAN", "program": "dft", "known_error": "In our tests its isomer shifts missed 27 measured ones by 0.12 mm/s on average, and its splittings were typically a quarter off, and too large for tin(II)."}, "notes": ["The parameters are for atoms at rest. Velocities are for the γ ray of 23.87 keV. The splitting has the sign of eQVzz, for the excited level's tabulated quadrupole moment Q of −132 mb (Stone, IAEA, INDC(NDS)-0833, 2021).", "The isomer shift is against CaSnO₃ or SnO₂, from the density at the nucleus by a straight line that is fitted to the measured shifts of 27 sites. How well it ranks similar crystals hasn't been tested.", "Spin–orbit coupling is left out, which can move the gradients at and beside Pt and Sn. In our tests it moved some heavy elements' by next to nothing, and Bi's in Bi₂Se₃ by over half."], "values": {"sites": {"Sn": {"isomer_shift_mm_per_s": 2.0, "quadrupole_splitting_mm_per_s": 2.15, "Vzz_1e21_V_per_m2": -26.0, "asymmetry": 0, "Vzz_axis": "along c"}}}, "structure": {"cell": {"a": 7.246, "c": 4.451}, "sites": [["Ca", "3f", 0.4053, 0, 0], ["Pt", "1a", 0, 0, 0], ["Ga", "3g", 0.7777, 0, 0.5], ["Sn", "2d", "1/3", "2/3", 0.5]], "relaxed_in": "r²SCAN", "starting_structure": "a calculated one from the Alexandria database"}, "ground_state": {"method": "r²SCAN", "program": "dft", "energy_above_hull_meV_per_atom": 61, "magnetic_order": "none"}, "notes_on_the_results": {"notes": ["By Löwdin's projections, Sn's valence shell holds 1.32 s and 3.06 p electrons, of which the p orbital along the axis of Vzz holds 1.26 electrons, and the two across it 0.90 each on average. These counts move charge from anions to cations, so they compare only between sites with like neighbours, and to about 0.03 electron. In our tests such counts followed large changes of a gradient, but not always those of about 10%. In a few test crystals an s electron was worth about +3.6 mm/s of shift, and a p electron −0.4."]}, "run_times": {"this_property": ["r²SCAN single point with electric field gradients (9 atoms, 2,592 k-points): 24 s on 16 vCPUs (AMD EPYC).", "r²SCAN single point with electric field gradients (9 atoms, 1,134 k-points): 40 s on 4 vCPUs (AMD EPYC).", "r²SCAN single point (9 atoms, 539 k-points): 27 s on 4 vCPUs (AMD EPYC).", "Together these used 11 vCPU-minutes."]}}